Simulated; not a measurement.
{"material": "I4/mmm TiGa₃(001) on I4/mmm Pa(110)", "family": "joints between two conductors", "design": {"substrate": "Pa", "film": "TiGa3", "fit": 1}, "method": "One abrupt interface between two stoichiometric slabs in vacuum, at 0 K, with the film strained to the substrate. Indices are on the axes of each space group's standard setting. Each crystal was relaxed beforehand in r²SCAN+rVV10 in VASP. The learned potential PET-MAD ranked its faces and endings, and with D3 chose the arrangement, and but for magnetic metals and some other magnets set the film's thinning and inner displacements and each slab's far face, which DFT holds as they are. r²SCAN+rVV10 in our DFT code (PAW, 480 eV, dipole correction) relaxed up to 6 Å on each side of the interface, and the same atoms of each slab alone, for up to three pairs of endings. The values are those of the pair with the highest work of separation less the cost of its two cuts, which is the potential's less what the bare slabs gain in DFT.", "check_against_measurements": {"summary": "The works were compared with published values for 30 pairs. The 6 pairs of solid elements, whose values rest on estimated surface energies, were 0.27 J/m² off (root mean square), but the 24 of a metal on a carbide, nitride or boride, mostly measured as liquid drops and then raised by 28% (the median by which the solid metals' calculated surface energies exceed their liquids' measured surface tensions), were 1.3 J/m² too high on average, and their differences hardly beat predicting none (1.15 against 1.26 J/m²). The work functions of 41 faces, nearly all of elements, were 0.31 eV off, and 0.11 eV too low on average. Works between other compounds, and the distance, are unchecked. About a fifth of the library was added after this comparison: most of its magnets, ordered alloys and semimetals, every crystal of over 24 atoms, and those with Pr, Nd or a noble gas.", "properties": {"work of separation": {"bar": "missed, with an error in a change of 1.18 J/m², against a bar of 0.45 and 1.44 for predicting no change", "least_change_taken_as_resolved": "1.45 J/m²"}, "contact potential": {"bar": "missed, with an error in a change of 0.41 eV, against a bar of 0.30 and 0.82 for predicting no change", "least_change_taken_as_resolved": "0.45 eV"}}}, "warnings": ["Nothing tests how far the two crystals would react in time, or whether this interface could be grown. Other faces, endings or oxygen contents can give very different values."], "substrate": {"formula": "Pa", "space_group": "I4/mmm", "lattice_lengths_A": [3.911, 3.911, 3.18], "face": "(110)", "cells_in_the_ending": 1, "outer_planes_before_relaxing": "Pa, Pa at 2.8 Å", "bare_work_function_eV": 3.66}, "film": {"formula": "TiGa3", "space_group": "I4/mmm", "lattice_lengths_A": [3.751, 3.751, 8.709], "face": "(001)", "cells_in_the_ending": 1, "outer_planes_before_relaxing": "TiGa, Ga₂ at 2.2 Å", "on_the_relaxed_bare_face": "each element's outermost atom lies at a depth of 0.0 Å for Ga and 0.3 Å for Ti", "note": "The lattice lengths are the unstrained crystal's, and the bare levels the strained film's.", "bare_work_function_eV": 4.24}, "fit": "3 cells of TiGa₃(001) on 5 of Pa(110), with [110] along [1-13], in 44.0 Å² and 61 atoms; the film is strained by +4.0% and +0.2% in the plane and −1.2% along its normal", "values": {"work_of_separation_J_per_m2": 3.22, "shortest_distance_across_A": 2.93, "contact_potential_eV": 0.58}, "standard_errors": {"work_of_separation_J_per_m2": 0.02, "contact_potential_eV": 0.16, "shortest_distance_across_A": 0.03}, "definitions": {"work_of_separation_J_per_m2": "The energy to part the interface into two relaxed slabs, with the film still strained.", "shortest_distance_across_A": "The shortest distance between an atom of the substrate and one of the film.", "contact_potential_eV": "The film's work function less the substrate's, on the bare faces that join.", "standard_errors": "Rough allowances for tied endings, a field in a slab, charge in r²SCAN's bands or a semimetal's gap on the k-mesh. They aren't statistical, and leave out the method's own error."}, "search": ["the learned potential PET-MAD, with D3's dispersion, relaxed 32 placings of 2 pairs of endings, and has a work of separation of 3.37 J/m² for this one", "TiGa₃ ends, before relaxing and in one cell of its face, in TiGa, Ga₂ at 2.2 Å"], "other_endings": ["in the same DFT with TiGa₃ ending in Ga₂, TiGa at 2.2 Å, which ranks 0.01 J/m² behind: contact potential +0.90 eV and work of separation 3.27 J/m², with a bare work function of 4.56 eV for TiGa₃ and Ga–Pa nearest across (its joined cell's furthest atom, of Pa, moved 0.18 Å)", "another pair of endings ties with the first, in this ranking or in the potential's alone, so its values could have come first"], "bonding": "shortest distance across 2.93 Å (Ga–Pa, the film's atom first); contacts within 1.17 times their covalent radii and 0.7 Å of both atoms' shortest: Ga–Pa 20.5 per nm² at 2.93–3.56 Å, Ti–Pa 15.9 per nm² at 3.00–3.48 Å", "structure": {"cell_A": [[4.77, 2.766, 0.0], [-6.361, 5.531, 0.0], [0.0, 0.0, 38.4]], "symbols": "Pa Pa Pa Pa Pa Pa Pa Pa Pa Pa Pa Pa Pa Pa Pa Pa Pa Pa Pa Pa Pa Pa Pa Pa Pa Ga Ga Ti Ga Ga Ga Ti Ga Ga Ga Ti Ga Ga Ga Ti Ga Ga Ga Ti Ga Ga Ga Ti Ga Ga Ga Ti Ga Ga Ga Ti Ga Ga Ga Ti Ga", "substrate_atoms": 25, "positions_from_the_learned_potential_A": [[-1.59, 8.3, 7.02], [-4.77, 5.53, 9.78], [0.0, 0.0, 12.54], [-5.22, 5.5, 15.21], [-3.21, 5.25, 18.1], [0.0, 5.53, 7.02], [1.59, 5.53, 9.78], [-0.0, 5.53, 12.54], [1.05, 5.6, 15.19], [-1.71, 2.67, 18.03], [-3.18, 5.53, 7.02], [-1.59, 5.53, 9.78], [-3.18, 5.53, 12.54], [-2.03, 5.49, 15.44], [0.06, 5.08, 18.16], [1.59, 2.76, 7.02], [3.18, 2.76, 9.78], [1.59, 2.77, 12.54], [2.7, 2.87, 15.34], [-1.58, 8.24, 18.09], [-1.59, 2.76, 7.02], [0.0, 2.76, 9.78], [-1.59, 2.77, 12.54], [-0.44, 2.68, 15.24], [1.87, 2.36, 18.05], [-1.79, 2.98, 31.38], [-3.12, 5.28, 31.38], [-1.26, 4.81, 29.2], [-3.64, 3.43, 29.28], [-3.11, 5.28, 27.12], [-1.78, 2.98, 27.12], [-3.65, 3.43, 24.99], [-1.26, 4.81, 24.97], [-1.78, 2.96, 22.83], [-3.12, 5.28, 22.86], [-1.24, 4.84, 20.8], [-3.55, 3.46, 20.65], [1.92, 2.06, 31.38], [0.6, 4.36, 31.38], [2.45, 3.89, 29.2], [0.07, 2.51, 29.28], [0.6, 4.36, 27.12], [1.93, 2.05, 27.12], [0.07, 2.51, 24.98], [2.46, 3.9, 24.95], [1.93, 2.07, 22.82], [0.58, 4.34, 22.83], [2.47, 3.89, 20.74], [0.08, 2.52, 20.46], [-0.73, 6.67, 31.38], [-0.46, 0.67, 31.38], [-4.97, 5.74, 29.2], [-2.58, 7.12, 29.28], [-0.46, 0.67, 27.12], [-0.72, 6.66, 27.12], [-2.58, 7.12, 24.99], [-4.97, 5.74, 24.96], [-0.72, 6.66, 22.86], [-0.44, 0.68, 22.82], [-4.97, 5.7, 20.77], [-2.64, 7.09, 20.63]], "relaxed_positions_A": [[-1.59, 8.3, 7.02], [-4.77, 5.53, 9.78], [0.0, 0.0, 12.54], [-4.76, 5.47, 15.32], [-3.18, 5.44, 18.1], [0.0, 5.53, 7.02], [1.59, 5.53, 9.78], [0.0, 5.53, 12.54], [1.58, 5.47, 15.29], [-1.6, 2.71, 18.02], [-3.18, 5.53, 7.02], [-1.59, 5.53, 9.78], [-3.18, 5.53, 12.54], [-1.6, 5.49, 15.31], [0.02, 5.45, 18.04], [1.59, 2.76, 7.02], [3.18, 2.76, 9.78], [1.59, 2.77, 12.54], [3.2, 2.71, 15.31], [-1.62, 8.26, 18.09], [-1.59, 2.76, 7.02], [0.0, 2.76, 9.78], [-1.59, 2.77, 12.54], [0.01, 2.71, 15.29], [1.59, 2.66, 18.03], [-1.77, 2.97, 31.43], [-3.1, 5.28, 31.43], [-1.24, 4.81, 29.24], [-3.62, 3.43, 29.32], [-3.09, 5.27, 27.16], [-1.77, 2.97, 27.16], [-3.63, 3.42, 25.01], [-1.24, 4.81, 24.97], [-1.79, 2.96, 22.84], [-3.1, 5.26, 22.86], [-1.2, 4.86, 20.72], [-3.53, 3.46, 20.59], [1.94, 2.05, 31.43], [0.61, 4.35, 31.43], [2.47, 3.88, 29.24], [0.09, 2.5, 29.32], [0.62, 4.35, 27.16], [1.94, 2.05, 27.16], [0.09, 2.51, 25.01], [2.48, 3.89, 24.97], [1.96, 2.05, 22.84], [0.6, 4.33, 22.83], [2.45, 3.88, 20.72], [0.05, 2.48, 20.55], [-0.71, 6.66, 31.43], [-0.45, 0.67, 31.43], [-4.95, 5.73, 29.24], [-2.56, 7.11, 29.32], [-0.44, 0.66, 27.16], [-0.71, 6.66, 27.16], [-2.56, 7.12, 25.01], [-4.94, 5.74, 24.97], [-0.71, 6.66, 22.83], [-0.42, 0.69, 22.84], [-4.95, 5.71, 20.73], [-2.62, 7.12, 20.65]], "largest_force_eV_per_A": 0.055}, "run_times": ["structure search with the learned potential PET-MAD and D3 (61 atoms): 120 s on 16 vCPUs (Intel Xeon).", "r²SCAN+rVV10 relaxation of a slab in our DFT code, 4 runs (25 to 61 atoms): 298 to 3,128 s each on 16 vCPUs (AMD EPYC).", "r²SCAN+rVV10 single point of a slab in our DFT code, 3 runs (25 to 61 atoms): 112 to 844 s each on 16 vCPUs (AMD EPYC).", "r²SCAN+rVV10 relaxation of a slab in our DFT code, 2 runs (36 atoms): 50 to 60 s each on 16 vCPUs (AMD EPYC).", "r²SCAN+rVV10 single point of a slab in our DFT code, 2 runs (36 atoms): 28 to 31 s each on 16 vCPUs (AMD EPYC)."]}